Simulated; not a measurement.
{"material": "amorphous Al₀.₇Hf₀.₃O₁.₂N₀.₃ on monolayer MoS₂", "family": "amorphous insulators on monolayer channels", "design": {"channel": "MoS2", "host": "Al", "guest": "Hf", "share": 0.3, "nitrogen": 0.2}, "what": "one cell of amorphous Al₀.₇Hf₀.₃O₁.₂N₀.₃", "formula": "Al32Hf14N14O55", "method": "Quenched from the melt with the learned potential PET-MAD, which also gave the vibrations, and relaxed with its cell in r²SCAN (our DFT code). The gap with vibrations is from one snapshot, so its difference from the gap at rest is noisy. A gap is at Γ. It passes over one filled level for every 20 anions, and up to as many empty ones that are spread over fewer than ten atoms. Our DFT code is version 0.2.0, and VASP is version 6.6.1, in our patched build r10. PET-MAD gives forces in two ways, as the gradient of its energy and by a quicker direct prediction, which needn't agree with it. This cell was quenched with the gradient, and the glasses in the method's own check against measurements with the direct forces. The optical permittivity is from r²SCAN in VASP.", "check_against_measurements": {"summary": "This method failed its check, against 20 barriers for holes by photoemission on MoS₂ and WS₂ of one or more layers. A change of insulator was 1.31 eV off (root mean square), where 0.5 was allowed and predicting no change gives 1.28. The values were 1.0 eV off, and the worst, one each of TiO₂ and ZnO, 2.5 eV. Three changes of channel on silica were 0.95 eV off, against 0.57. Six conduction edges by internal photoemission were from 0.4 eV too low to 1.4 eV too high. These figures are from before hydrogen was tethered to the anions in the melt. The channel's gap, which the barrier for electrons subtracts, is unchecked, as are the density, the permittivity and the bonds.", "properties": {}}, "caveats": ["By our own rule, a cell is partly crystallised if its cations' strongest Bragg peak is over half a perfect crystal's. Glassy ones have 0.15 to 0.4 of it, and some lie between.", "The hybrid's gaps of these glasses can miss those of real films by about 2 eV either way. Silica's is 9.9 eV against a measured 8.9 (Afanas'ev and Stesmans, 2000)."], "quench_ps": 13.8, "partly_crystallised": false, "density_g_cm3": 5.434, "optical_permittivity_zz": 3.616, "gap_ev": {"r2scan": 3.815, "hse06": 4.642, "dielectric_dependent_pbe0": 5.603, "dielectric_dependent_pbe0_with_vibrations": 5.547}, "cations": {"Al": {"anions_around": 4.406, "median_bond_angstrom": 1.826}, "Hf": {"anions_around": 6.714, "median_bond_angstrom": 2.146}}, "largest_force_left_ev_angstrom": 0.043, "structure_from_learned_potential": {"lattice_angstrom": [[11.099, 0.0, 0.0], [0.0, 11.099, 0.0], [0.0, 0.0, 11.099]], "sites_fractional": [["Al", 0.7771, 0.1075, 0.0121], ["O", 0.8163, 0.2202, 0.9072], ["O", 0.5444, 0.6339, 0.5201], ["O", 0.825, 0.4247, 0.0858], ["O", 0.4366, 0.7955, 0.6417], ["O", 0.8265, 0.0873, 0.7226], ["Al", 0.6807, 0.4721, 0.143], ["Al", 0.6518, 0.56, 0.4187], ["O", 0.7061, 0.8538, 0.1865], ["Hf", 0.669, 0.0469, 0.6276], ["N", 0.1785, 0.3732, 0.9485], ["O", 0.1081, 0.2232, 0.43], ["Hf", 0.4529, 0.0436, 0.3791], ["Hf", 0.5605, 0.8913, 0.0864], ["Hf", 0.322, 0.6679, 0.2006], ["O", 0.5988, 0.1352, 0.2998], ["O", 0.2741, 0.134, 0.0497], ["Hf", 0.3907, 0.614, 0.7154], ["O", 0.0267, 0.6255, 0.872], ["O", 0.0964, 0.4715, 0.5102], ["Al", 0.1132, 0.5303, 0.3578], ["Al", 0.1563, 0.5816, 0.6092], ["N", 0.5694, 0.3477, 0.1378], ["O", 0.0581, 0.6807, 0.3594], ["Al", 0.1509, 0.0686, 0.4672], ["Al", 0.8523, 0.2489, 0.7463], ["O", 0.2693, 0.5454, 0.3356], ["N", 0.2962, 0.6465, 0.5542], ["O", 0.328, 0.1698, 0.7824], ["O", 0.0443, 0.0597, 0.6025], ["O", 0.4377, 0.7135, 0.3444], ["O", 0.8257, 0.6823, 0.7463], ["O", 0.1221, 0.8516, 0.9712], ["O", 0.0808, 0.7208, 0.6395], ["Al", 0.081, 0.8377, 0.3129], ["Al", 0.2726, 0.4972, 0.0166], ["O", 0.7087, 0.2878, 0.6803], ["O", 0.9182, 0.8229, 0.2753], ["O", 0.9193, 0.2965, 0.6017], ["Al", 0.9483, 0.0816, 0.1874], ["Al", 0.2632, 0.8534, 0.8899], ["O", 0.2586, 0.0816, 0.3243], ["Hf", 0.2972, 0.3584, 0.7915], ["O", 0.5793, 0.6221, 0.7704], ["N", 0.1962, 0.6279, 0.0693], ["N", 0.9917, 0.4723, 0.268], ["Al", 0.5058, 0.6641, 0.9611], ["Al", 0.8548, 0.8482, 0.1262], ["O", 0.3798, 0.4919, 0.1336], ["O", 0.726, 0.5374, 0.2746], ["Al", 0.6271, 0.1968, 0.1551], ["Al", 0.4027, 0.0975, 0.658], ["Al", 0.7834, 0.3094, 0.5171], ["Hf", 0.4911, 0.8815, 0.7927], ["O", 0.7719, 0.6933, 0.4127], ["Al", 0.4399, 0.3927, 0.242], ["N", 0.0538, 0.2242, 0.1687], ["O", 0.9688, 0.8911, 0.7852], ["Al", 0.9114, 0.3349, 0.2129], ["Al", 0.9725, 0.7253, 0.7558], ["Al", 0.492, 0.7895, 0.4798], ["O", 0.6506, 0.8709, 0.6968], ["Al", 0.183, 0.2343, 0.2863], ["O", 0.0763, 0.9807, 0.214], ["O", 0.6623, 0.4115, 0.8779], ["O", 0.5075, 0.114, 0.541], ["O", 0.2232, 0.819, 0.2315], ["N", 0.1488, 0.2902, 0.6983], ["O", 0.8216, 0.9246, 0.552], ["N", 0.2528, 0.9274, 0.7439], ["N", 0.2151, 0.5247, 0.7518], ["O", 0.604, 0.5611, 0.0373], ["N", 0.6076, 0.8032, 0.9232], ["O", 0.708, 0.4548, 0.529], ["O", 0.4394, 0.3017, 0.9207], ["O", 0.4485, 0.4314, 0.6847], ["Al", 0.3995, 0.5812, 0.4311], ["N", 0.8915, 0.984, 0.0398], ["Hf", 0.6262, 0.4499, 0.6987], ["Hf", 0.2448, 0.8329, 0.58], ["Hf", 0.4454, 0.1242, 0.9349], ["O", 0.3712, 0.7374, 0.8586], ["O", 0.7358, 0.1536, 0.4946], ["Hf", 0.7737, 0.8718, 0.3886], ["Hf", 0.8947, 0.6245, 0.2708], ["O", 0.1269, 0.9087, 0.4515], ["O", 0.2707, 0.0924, 0.5696], ["O", 0.8292, 0.3039, 0.3583], ["O", 0.409, 0.524, 0.9129], ["O", 0.4515, 0.7416, 0.0939], ["O", 0.3816, 0.9432, 0.9639], ["O", 0.5037, 0.4728, 0.3666], ["O", 0.0798, 0.1071, 0.9043], ["Al", 0.7627, 0.1573, 0.3354], ["Al", 0.0694, 0.319, 0.5572], ["O", 0.4353, 0.9689, 0.2087], ["N", 0.5243, 0.0605, 0.7691], ["Hf", 0.2557, 0.9874, 0.1655], ["N", 0.7994, 0.1878, 0.1606], ["Al", 0.6917, 0.7418, 0.7856], ["O", 0.5971, 0.9099, 0.4338], ["Al", 0.0736, 0.4652, 0.8412], ["Al", 0.5263, 0.4212, 0.9838], ["Al", 0.0648, 0.6927, 0.0118], ["Al", 0.8088, 0.3781, 0.9366], ["N", 0.604, 0.0818, 0.031], ["O", 0.3235, 0.2977, 0.2793], ["O", 0.9251, 0.3967, 0.8267], ["O", 0.3713, 0.9037, 0.462], ["Al", 0.9215, 0.9794, 0.6568], ["Hf", 0.1598, 0.1087, 0.7342], ["O", 0.86, 0.0311, 0.3214], ["Al", 0.0088, 0.9626, 0.9272], ["Al", 0.1394, 0.2242, 0.0211], ["O", 0.9231, 0.7066, 0.0891]]}, "structure_after_r2scan": {"lattice_angstrom": [[10.896, -0.222, 0.18], [-0.222, 11.182, 0.132], [0.18, 0.132, 11.142]], "sites_fractional": [["Al", 0.7787, 0.1101, 0.0105], ["O", 0.8197, 0.2249, 0.8999], ["O", 0.5386, 0.6312, 0.5245], ["O", 0.8314, 0.4236, 0.0803], ["O", 0.4417, 0.8062, 0.6377], ["O", 0.8088, 0.0778, 0.7197], ["Al", 0.6863, 0.4719, 0.1371], ["Al", 0.6485, 0.5601, 0.4162], ["O", 0.6997, 0.8537, 0.1933], ["Hf", 0.6584, 0.0268, 0.6077], ["N", 0.1839, 0.3732, 0.9458], ["O", 0.1067, 0.2263, 0.4307], ["Hf", 0.422, 0.0753, 0.3764], ["Hf", 0.557, 0.8922, 0.0945], ["Hf", 0.3146, 0.6635, 0.2053], ["O", 0.5924, 0.141, 0.3023], ["O", 0.2785, 0.1389, 0.0462], ["Hf", 0.3954, 0.6215, 0.7081], ["O", 0.0384, 0.6379, 0.8769], ["O", 0.0873, 0.4757, 0.5187], ["Al", 0.1038, 0.5313, 0.3662], ["Al", 0.155, 0.5853, 0.6113], ["N", 0.5698, 0.3467, 0.1334], ["O", 0.0549, 0.6809, 0.3619], ["Al", 0.1366, 0.0682, 0.4681], ["Al", 0.8307, 0.2342, 0.7375], ["O", 0.264, 0.5409, 0.3463], ["N", 0.2958, 0.6591, 0.55], ["O", 0.3327, 0.1699, 0.7758], ["O", 0.0391, 0.0598, 0.6083], ["O", 0.4437, 0.7127, 0.3412], ["O", 0.826, 0.6702, 0.7538], ["O", 0.1238, 0.8553, 0.9723], ["O", 0.0814, 0.7224, 0.643], ["Al", 0.0793, 0.8385, 0.3123], ["Al", 0.2744, 0.4922, 0.0237], ["O", 0.6996, 0.2981, 0.678], ["O", 0.9185, 0.8208, 0.2724], ["O", 0.9149, 0.2913, 0.6033], ["Al", 0.9479, 0.0819, 0.1846], ["Al", 0.2644, 0.8578, 0.8839], ["O", 0.2354, 0.0745, 0.3169], ["Hf", 0.305, 0.3584, 0.7858], ["O", 0.5777, 0.6308, 0.7794], ["N", 0.1942, 0.6211, 0.0727], ["N", 0.99, 0.4747, 0.2674], ["Al", 0.5091, 0.6617, 0.9652], ["Al", 0.85, 0.8477, 0.1283], ["O", 0.3651, 0.4789, 0.1497], ["O", 0.7233, 0.537, 0.2689], ["Al", 0.6257, 0.1967, 0.1537], ["Al", 0.3923, 0.0722, 0.6608], ["Al", 0.7803, 0.3113, 0.5145], ["Hf", 0.5014, 0.8752, 0.7963], ["O", 0.7692, 0.6867, 0.4119], ["Al", 0.4457, 0.3869, 0.247], ["N", 0.0588, 0.2274, 0.1706], ["O", 0.9638, 0.8891, 0.7926], ["Al", 0.9132, 0.3353, 0.2102], ["Al", 0.9737, 0.7253, 0.7622], ["Al", 0.4876, 0.7937, 0.475], ["O", 0.6634, 0.8631, 0.7051], ["Al", 0.1867, 0.2283, 0.2869], ["O", 0.0732, 0.9765, 0.1977], ["O", 0.6738, 0.4211, 0.8737], ["O", 0.4996, 0.0987, 0.5392], ["O", 0.2212, 0.8156, 0.2285], ["N", 0.1632, 0.2875, 0.6855], ["O", 0.8345, 0.9161, 0.5497], ["N", 0.2647, 0.9378, 0.7372], ["N", 0.2211, 0.5251, 0.7481], ["O", 0.6084, 0.5613, 0.0368], ["N", 0.613, 0.8054, 0.9333], ["O", 0.7128, 0.4586, 0.5229], ["O", 0.4505, 0.3007, 0.9104], ["O", 0.457, 0.4428, 0.6873], ["Al", 0.3983, 0.582, 0.4326], ["N", 0.886, 0.9859, 0.0403], ["Hf", 0.6386, 0.4655, 0.6968], ["Hf", 0.2426, 0.8402, 0.5741], ["Hf", 0.4511, 0.1242, 0.9255], ["O", 0.3655, 0.7383, 0.8554], ["O", 0.7345, 0.1534, 0.4958], ["Hf", 0.7794, 0.866, 0.3941], ["Hf", 0.894, 0.6234, 0.2688], ["O", 0.1149, 0.9084, 0.4511], ["O", 0.2695, 0.0882, 0.5546], ["O", 0.8255, 0.3036, 0.3552], ["O", 0.4117, 0.5238, 0.9241], ["O", 0.4478, 0.7368, 0.0954], ["O", 0.3761, 0.9424, 0.9716], ["O", 0.5013, 0.4737, 0.3686], ["O", 0.0821, 0.1074, 0.9049], ["Al", 0.7591, 0.156, 0.3351], ["Al", 0.0693, 0.3194, 0.5585], ["O", 0.4302, 0.9787, 0.2133], ["N", 0.5262, 0.0513, 0.7646], ["Hf", 0.2564, 0.9827, 0.152], ["N", 0.8013, 0.1884, 0.1579], ["Al", 0.6994, 0.7415, 0.7998], ["O", 0.6115, 0.905, 0.4567], ["Al", 0.0854, 0.4813, 0.8524], ["Al", 0.5332, 0.4206, 0.978], ["Al", 0.0685, 0.6966, 0.0177], ["Al", 0.8208, 0.3839, 0.9287], ["N", 0.6039, 0.0827, 0.0303], ["O", 0.3489, 0.265, 0.3005], ["O", 0.9404, 0.4176, 0.8268], ["O", 0.3702, 0.9063, 0.4492], ["Al", 0.9123, 0.9754, 0.6656], ["Hf", 0.1577, 0.1152, 0.7322], ["O", 0.8579, 0.032, 0.3208], ["Al", 0.0086, 0.9618, 0.9311], ["Al", 0.1435, 0.2246, 0.0195], ["O", 0.9194, 0.7092, 0.0886]]}, "run_times": ["r²SCAN and HSE06 on the channel in our DFT code, 2 runs (3 to 12 atoms): 8 to 30 s each on 16 vCPUs (AMD EPYC, Intel Xeon).", "melt and quench of the film with PET-MAD, 16 runs (144 atoms): 1,880 to 2,794 s each on 4 vCPUs (AMD EPYC).", "relaxation of the sheet on the film with PET-MAD and D3, 16 runs (180 atoms): 492 to 664 s each on 4 vCPUs (AMD EPYC).", "r²SCAN+rVV10 relaxation of the stack in our DFT code, 16 runs (180 atoms): 69 to 248 s each on 16 vCPUs (AMD EPYC, Intel Xeon).", "melt, quench and vibrations of the glass with PET-MAD, on its energy's gradient, 6 runs (115 atoms): 2,411 to 4,238 s each on 4 vCPUs (AMD EPYC, Intel Xeon).", "r²SCAN relaxation of the glass in our DFT code, 6 runs (115 atoms): 141 to 398 s each on 16 vCPUs (AMD EPYC, Intel Xeon).", "levels of the glass in our DFT code, once with HSE06 and twice with dielectric-dependent PBE0, 6 runs (115 atoms): 273 to 461 s each on 16 vCPUs (AMD EPYC)."]}